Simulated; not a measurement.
{"formula": "Ba2Si", "space_group": "Fm-3m", "property": "band gap under pressure", "method": {"name": "r²SCAN, from cells of slightly less and more volume with the shape and atoms relaxed, at 0 K", "program": "dft", "known_error": "In our tests of r²SCAN on nine mostly stiff crystals without moments, the gap's dE/d ln V was on average 1.0 eV from the measured one and its dE/dP 7 meV per GPa, though a soft crystal's error per GPa can be many times that."}, "caution": "Some of these results are doubtful; see the notes after them.", "structure": {"cell": {"a": 7.991}, "sites": [["Ba", "8c", 0.25, 0.25, 0.25], ["Si", "4a", 0, 0, 0]], "relaxed_in": "r²SCAN", "starting_structure": "a calculated one from the Open Quantum Materials Database"}, "values": {"gap_slope_with_pressure_meV_per_GPa": -36.3, "gap_slope_with_log_volume_eV": 0.82, "least_direct_gap_slope_with_log_volume_eV": 0.82, "hydrostatic_bulk_modulus_GPa": 22.5}, "ground_state": {"method": "r²SCAN", "program": "dft", "energy_above_hull_meV_per_atom": 32, "band_gap_eV": 0.19, "magnetic_order": "none"}, "notes_on_the_results": {"notes": ["With 1% less and more volume (steps of 0.01 in ln V), and the shape and atoms relaxed, the pressure changes by +0.23 and −0.22 GPa, which is a bulk modulus of 22.5 GPa.", "The r²SCAN gap changes by −8 meV when squeezed and by +8 meV when stretched, so dE/d ln V is 0.82 eV and dE/dP is −36.3 meV per GPa.", "The gap stays direct, so the least direct gap has nearly the same slope.", "A slope of under 1 eV in the volume is within the method's error, so even its sign is unsure.", "The remaining notes are on the crystal's structure and ground state.", "The crystal lies 32 meV per atom above another structure of this formula, one from the Materials Project in space group Pnma.", "In r²SCAN, a gap as narrow as this crystal's is often half the real one, or less."]}, "run_times": {"this_property": ["r²SCAN relaxation in a fixed cell, 3 runs (3 atoms, 7×7×7 k-mesh, 1 step): 7 s each on 4 vCPUs (AMD EPYC), summing to 21 s.", "r²SCAN single point with band energies, 2 runs (3 atoms, 6×6×6 k-mesh, bands at 46 k-points): 6 s each on 4 vCPUs (AMD EPYC).", "Together these used 2.2 vCPU-minutes."]}}